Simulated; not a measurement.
{"step": "Si2H6* → 2 SiH3*", "covered_by": "I*, 7 in the cell, or 6.2 a nm²", "face": "Mo(110)", "about": "Part of a network of reactions for the thermal atomic layer deposition of Mo on itself. The slab was cut from the crystal at rev-vdW-DF2's lattice (a = 3.149 Å), and is 6.7 Å thick, with its lowest 50% of atoms held. In rev-vdW-DF2's tests of this slab with Cl, CO and an adatom, a finer k-mesh than the energies' moved an energy of adsorption by up to 0.03 eV (1.5%), a wider cell (where the site was the same) by 0.02 eV (0.8%), and more held layers by 0.02 eV (0.9%), where the percentages are of those energies' mean size. ", "method": "Plane-wave PAW DFT in our DFT code. rev-vdW-DF2 made the structures and vibrations, from starts that learned potentials proposed, and r²SCAN+rVV10, optB88-vdW and RPBE are single points on those structures. optB88-vdW is close kin to rev-vdW-DF2, so their agreement shows little. RPBE has no dispersion, so it binds large fragments too weakly, to the slab and to each other. A star marks what is adsorbed. Energies are electronic, with no zero-point energy unless they say so. PET-MAD ran with D3 dispersion. The slab is Mo64, with its lowest 32 atoms held, in a cell of 1.12 nm² by 27.5 Å, with a dipole correction. Its k-mesh is 2×2 shifted for structures and 3×3 for energies, which are extrapolated from a Gaussian smearing of 0.2 eV. Each energy had a search for lower electronic states. rev-vdW-DF2's also tested for a magnet, and the other methods have spin only where it found one. In a bond or a structure the slab's atoms are marked (s) and the layer's (l), and z is from the slab's highest atom under the layer alone. Atoms count as bonded within 1.22 times the sum of their covalent radii plus 0.1 Å, and hollows of different stacking aren't told apart. Wavenumbers are with the slab held still, so by the reduced mass the stretch of a bond to one of its atoms is too low, by up to about half where that atom is much the lighter. The layer is held still too, so the stretch of a heavy atom's bond to one of its light atoms can be several times too low. The layer's copies are spectators, and whatever the equation names is added to them. Every structure has that same count, which stay whole on the slab but are arranged anew, and its energy is taken against the layer alone, as its own search arranged it, which needn't be the lowest way. What is added can squeeze the spectators into the rest of a small cell, which can cost more than on a wide face at this coverage. Only a metal atom that is added, bare or in a complex, may bond to spectators, and not if one of its ligands is their like. Any other bond to one counts as another species, and so as another step. Whether such a layer would form, or last at a process's temperature, isn't tested here. Each reactant and product is at its lowest found, in a cell of its own with the whole layer. But Si2H6* was sought by landing the free molecule, so a lower form may lie behind a barrier. A path may pass through such a form, and the values still count from the given one.", "the_layer_alone_in_rev-vdW-DF2": {"copies_by_their_bonds": {"I to 3 Mo": 6, "I to 4 Mo": 1}}, "search": "The learned potential PET-MAD began 36 scans and 80 guesses with the bonds half made, and refined the lowest.", "known_errors": ["Against 15 barriers of small molecules on Ru, Rh, Ir and NiAl, derived from measurements (three are those of functionals that match molecular beams, one of them RPBE), the mean absolute error was 0.41 eV (46% of the mean size) in rev-vdW-DF2, 0.50 (55%) in r²SCAN+rVV10, 0.35 (39%) in optB88-vdW and 0.16 (18%) in RPBE. On average rev-vdW-DF2 put the 7 from the gas 0.56 eV (77%) too low, the 5 splittings on the surface 0.29 eV (31%) too low and the 3 recombinations 0.28 eV (22%) too high. In rev-vdW-DF2, 29 differences between them of over 0.2 eV (0.87 on average) were 58% off, and 86% had the right sign. So rev-vdW-DF2 missed our pass mark (0.2 eV and 25%, with differences under 50% off and 85% right in sign). RPBE met it. Trends between faces are barely tested. No measured case had a halogen, a precursor or a large ligand, or was on Mo or a silicide.", "That check is of clean faces. Among spectators only two values were checked, water's binding among O on Ru and CO's barrier to burning among O on Rh (with 0.44 of a layer, against the measured 0.5), and the mean absolute error was 0.18 eV (20% of the mean size) in rev-vdW-DF2, 0.33 (37%) in r²SCAN+rVV10, 0.18 (21%) in optB88-vdW and 0.27 (30%) in RPBE. These are too few for a pass.", "A lower arrangement may exist. A fragment that is no step's reactant has seldom had such a start.", "Of 161 random states and tops on covered faces, a search twice as long from another seed found one lower by over 0.1 eV for 29 (18%), by 1.12 eV at most, and only a higher one for 25. It found one for 1 of the 2 that had none.", "In 14 random cases with no spin in the narrower cells, VASP's r²SCAN+rVV10 gave the saddles' heights over their two ends within 0.008 eV of this program's on average (1.0% of their mean size), and 0.04 eV at worst."], "outcome": "Its barrier is unknown, which doesn't show that the step is slow. The search with the potential found no path from these reactants to these products. That may mean that the layer leaves it no room or reacts with it, or only that the search failed.", "reaction_energy_eV": {"covered": {"rev-vdW-DF2": -1.44, "r²SCAN+rVV10": -1.51, "optB88-vdW": -1.12, "RPBE": -0.33, "range": "1.18 eV, 107% of their mean size (0.39 eV without RPBE)", "signs": "agree"}}, "doubts": ["Some of these results are doubtful; see the notes after them."], "notes_on_the_results": {"doubts": ["On PET-MAD 10 of 56 starts of Si2H6* broke up, so it may split where it reaches the slab, as most of those starts put it in a ready hole in the layer. Its state is only the lowest that stayed whole.", "In rev-vdW-DF2 1 of 2 starts of SiH3* didn't stay as they were. The lowest of those became SiH2* + H*, 0.39 eV below the given state, which may be short-lived."]}, "run_times": ["a search for a fragment's layers with the learned potential PET-MAD (74 atoms): 528 s on 16 vCPUs (AMD EPYC).", "anneals by molecular dynamics, and relaxations with a learned potential, and not DFT (71 atoms): 73 s on one shared H100.", "relaxations with a learned potential, and not DFT (71 atoms): 1 s on one shared H100.", "rev-vdW-DF2 relaxation of a slab in our DFT code, 4 runs (71 atoms): 49 to 97 s each on 16 vCPUs (AMD EPYC).", "rev-vdW-DF2 single point on a slab in our DFT code, with a search for lower electronic states (71 atoms): 242 s on 16 vCPUs (AMD EPYC).", "a search for a fragment's poses with the learned potential PET-MAD (72 atoms): 119 s on 16 vCPUs (AMD EPYC).", "a search for a fragment's poses among spectators with the learned potential PET-MAD (79 atoms): 185 s on 16 vCPUs (AMD EPYC).", "a search for a step's saddles with the learned potential PET-MAD (79 atoms): 852 s on 16 vCPUs (AMD EPYC)."]}